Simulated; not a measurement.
{"formula": "Ca4Bi2O9", "space_group": "P-3c1", "property": "effective masses", "method": {"name": "r²SCAN without spin–orbit coupling or phonons, as the bare bands' conductivity masses, averaged over each edge's carriers at 300 K", "program": "The DFT code and BoltzTraP2 26.3.1", "known_error": "We have no test on bands as narrow as its holes', whose masses depend strongly on the functional, and whose real carriers often hop as small polarons, while in our tests the electrons' masses of 12 semiconductors were 8% off HSE06's."}, "notes": ["A carrier's mass is the harmonic mean over directions.", "The distance to the next band is the least at one k-point, among the states within 0.1 eV of the edge.", "Spin–orbit coupling on its heavy atoms can change the masses markedly.", "The remaining notes are on the crystal's structure and ground state.", "The gap in r²SCAN is typically 20 to 30% too narrow, by our tests."], "structure": {"cell": {"a": 5.753, "c": 15.122}, "sites": [["Ca", "4d", "1/3", "2/3", 0.0227], ["Ca", "4d", "1/3", "2/3", 0.3075], ["Bi", "4c", 0, 0, 0.1451], ["O", "6f", 0.2689, 0, 0.25], ["O", "12g", 0.0387, 0.3432, 0.9125]], "relaxed_in": "r²SCAN", "starting_structure": "a calculated one from the Alexandria database"}, "values": {"electron_mass_mₑ": 0.54, "electron_density_of_states_mass_mₑ": 0.51, "effective_density_of_conduction_states_at_300_K_per_cm3": 9.2e+18, "conduction_bottom_at": "Γ", "distance_to_the_next_conduction_band_eV": 0.41, "hole_mass_mₑ": 3.9, "hole_masses_by_direction_mₑ": {"in the ab plane": 5.1, "along c": 2.6}, "hole_density_of_states_mass_mₑ": 7.4, "effective_density_of_valence_states_at_300_K_per_cm3": 5e+20, "valence_top_at": "M", "distance_to_the_next_valence_band_eV": 0.0}, "ground_state": {"method": "r²SCAN", "program": "dft", "energy_above_hull_meV_per_atom": 7, "magnetic_order": "none"}, "notes_on_the_results": {"notes": ["The remaining notes are on the crystal's structure and ground state.", "The crystal lies 7 meV per atom above another structure of this formula, one built by analogy with a form of Ca₄Nb₂O₉, in space group P2_1/c."]}, "run_times": {"this_property": ["r²SCAN single point with band energies, 6 runs (30 atoms, 36 k-points): from 8 s (bands at 19 k-points) to 78 s (bands at 320 k-points) on 16 vCPUs (AMD EPYC), summing to 3.5 min.", "BoltzTraP2, band interpolation and Boltzmann transport (30 atoms, 14 bands, 377 irreducible k-points): 10 s on 4 vCPUs (Intel Xeon).", "Together these used 57 vCPU-minutes."]}}